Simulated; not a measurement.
{"formula": "Sr3RhAmO6", "space_group": "R-3c", "property": "refractive index and optical absorption", "method": {"name": "r²SCAN by independent particles, moved to HSE06's gap, without excitons, local fields, phonons or spin–orbit coupling", "program": "dft", "known_error": "In our test on PbTe, whose gap spin–orbit coupling nearly closes, this method falsely made it a solar cell of 28% efficiency."}, "notes": ["Spin–orbit coupling, which is left out, splits a partly filled f shell, and may change the gap and this spectrum markedly.", "The onsets share the error of HSE06's gap. We have no test on such magnets, and in our tests on four magnetic dioxides of actinides HSE06 missed the measured gap by 0.3 eV on average.", "Coordinates of k are in the reciprocal axes of the conventional cell.", "The remaining notes are on the crystal's structure and ground state.", "Nearly all the compounds of Am from which the hull is built are copies of like elements' compounds, so a missing competing phase is likelier than usual.", "A partly filled 5f shell has several states in r²SCAN, and a calculation can end in one that is up to 0.1 eV per atom above the lowest, with another gap and another ranking of the magnetic orders. In our tests against measurement, r²SCAN bound trivalent americium too weakly, by about 0.8 eV for each Am atom, and tetravalent by 0.4. So it can make americium divalent where it really isn't.", "The ground state's moments on americium are the spins alone, without the orbital moments that spin–orbit coupling brings. In trivalent americium, the usual kind, the orbital moment cancels the spin, so americium may really have no moment.", "r²SCAN puts the filled 5f levels of americium too high and the empty ones too low, so the real gap may be much wider than r²SCAN's, as it was by 1.5 to 2 eV in our tests of three dioxides.", "The ground state's two gaps alone don't show whether spin–orbit coupling has inverted the bands.", "With spin–orbit coupling a gap in r²SCAN is usually too narrow, unless the bands are inverted, so it needn't be nearer the real one than the gap without.", "r²SCAN can choose the wrong magnetic order, or give one to a crystal that really has none."], "caution": "Some of these results are doubtful; see the notes after them.", "values": {"refractive_index_at_long_wavelengths": 2.05, "electronic_permittivity": 4.19, "refractive_index_at_589_nm": 2.09, "refractive_index_at_589_nm_by_polarisation": {"across c": 2.03, "along c": 2.21}, "birefringence_at_long_wavelengths": 0.161, "birefringence_at_589_nm": 0.186, "abbe_number": 30, "onset_of_direct_absorption_at_1_per_μm_eV": 3.21, "onset_above_band_gap_eV": 0.02, "onset_of_direct_absorption_at_10_per_μm_eV": 4.76, "direct_absorption_at_589_nm_per_μm": 0, "efficiency_of_an_ideal_solar_cell_0.5_μm_thick_by_direct_absorption_percent": 0.8}, "structure": {"cell": {"a": 9.825, "c": 11.49}, "sites": [["Sr", "18e", 0.37, 0, 0.25], ["Rh", "6b", 0, 0, 0], ["Am", "6a", 0, 0, 0.25], ["O", "36f", 0.0239, 0.1824, 0.3924]], "relaxed_in": "r²SCAN", "starting_structure": "a guess, made by putting other elements into another crystal's structure, with its cell estimated from like compounds, by learned potentials and a fit to DFT's volumes"}, "ground_state": {"method": "r²SCAN", "program": "dft", "energy_above_hull_meV_per_atom": 30, "magnetic_order": "antiferromagnetic"}, "notes_on_the_results": {"notes": ["Spin–orbit coupling takes much of r²SCAN's gap, so this spectrum, which lacks it, may be far from the real one.", "Every transition is moved up by 2.53 eV, which makes the least direct gap 3.21 eV, as in HSE06. That is also its band gap, to within 0.02 eV.", "The transition across r²SCAN's least direct gap, at the zone-boundary point k = (0.5, 0.5, 0), is forbidden or nearly so: its Kane energy 2|p|²/m is under 0.01 eV. No transition at that point up to 3.0 eV higher has a mean Kane energy of 1 eV.", "The polarisations' onsets lie close together: their spread, from where one reaches 1 per μm to where all do, is 0.01 eV.", "Up to 10 eV, the mean ε₂, smoothed by 0.1 eV, has peaks of 3.3 at 5.0 eV, 5.7 at 7.2 eV and 5.6 at 8.2 eV.", "Sunlight (AM1.5G) offers 1.1 mA/cm² above the band gap of 3.20 eV, of which a film 500 nm thick on a mirror, with no reflection at its front, absorbs 0.3. With only the radiative loss of a perfect absorber with that gap, a film's efficiency would be 0.8%. That is as uncertain as the absorption near the edge.", "The shift exceeds the gap that it corrects, so the strength of the absorption near the edge is uncertain. Where that absorption is strong, the index is uncertain too, even at long wavelengths. In a magnet one shift for all transitions is crude, and those within an ion's own shell, which colour many such crystals, are missing. With Am, spin–orbit coupling could lower the edge by anything from almost nothing to about 1.2 eV, and no value from this spectrum is corrected for that. If p, d or f levels of Am form a band edge, spin–orbit coupling mixes them, which can brighten a weak or forbidden transition, though not one that parity forbids. r²SCAN misplaces the f levels of Am, so the transitions from or to them are unreliable."]}, "run_times": {"this_property": ["HSE06 single point with band energies, 2 runs (22 atoms, 3×3×3 k-mesh, bands at 6 k-points, spin-polarised): 7.3 to 7.8 min each on 16 vCPUs (Intel Xeon).", "PBEsol+U single point, 2 runs (22 atoms, 3×3×3 k-mesh, spin-polarised): 47 to 54 s each on 4 vCPUs (Intel Xeon).", "PBEsol+U search for the lowest filling of the orbitals (22 atoms, 3×3×3 k-mesh, spin-polarised, light settings): 4.2 min on 4 vCPUs (Intel Xeon).", "r²SCAN single point with independent-particle optics, 2 runs (22 atoms, 128 k-points, spin-polarised): 1.9 min (1 k-point for the optics, 93 empty bands) and 29 min (132 empty bands, k·p interpolation between the k-points) on 16 vCPUs (Intel Xeon).", "Together these used 13 vCPU-hours."]}}